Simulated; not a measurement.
{"formula": "PbMoO4", "space_group": "I4_1/a", "property": "the gap and the moments in a hybrid functional", "method": {"name": "a hybrid functional, starting from the crystal as relaxed in r²SCAN", "program": "dft", "settings": {"hybrid": "B3LYP"}, "run_in": "B3LYP", "as_run": ["The DFT code calculated the crystal as relaxed in r²SCAN, with no atom moved, in B3LYP, which has 20% exact exchange at every range, with parameters fitted to molecules."], "in_general": "Bands and any moments are made self-consistent in the hybrid from the ground state's magnetic order, with atoms held and without spin–orbit coupling. The less a crystal screens, the more exact exchange it needs. In our tests against 125 nonmagnetic solids' measured gaps, HSE06 was mostly nearer where PBE0 gave under 5 eV, which averaged 0.5 too wide. PBE0 was nearer above. Beyond 6.5 eV both fell short. The DFT code gives the levels and the moments, and our own scripts find the band edges among them.", "caveats": ["Spin–orbit coupling, which is left out, may narrow this gap. In our tests on 186 insulators with lead, pooled over methods from PBE and r²SCAN to hybrids and G₀W₀, it took 0.3 eV off the gap in the median, and up to 1.4."]}, "notes": ["The DFT code calculated the crystal as relaxed in r²SCAN, with no atom moved, in B3LYP, which has 20% exact exchange at every range, with parameters fitted to molecules."], "structure": {"origin_choice": 2, "cell": {"a": 5.455, "c": 12.067}, "sites": [["Pb", "4a", 0, 0.25, 0.125], ["Mo", "4b", 0, 0.25, 0.625], ["O", "16f", 0.1385, 0.0165, 0.7063]], "relaxed_in": "r²SCAN", "starting_structure": "a measured one from the Crystallography Open Database"}, "values": {"band_gap_by_B3LYP_in_eV": 4.16}, "notes_on_the_results": {"notes": ["Band gap (B3LYP): 4.16 eV, indirect, from a point near k = (0.34, 0.4, 0) to a point near k = (0.47, 0.03, 0.08). The least direct gap is 4.29 eV, at a point near k = (0.47, 0.01, 0). Spin–orbit coupling, which is left out, may narrow this gap. In our tests on 186 insulators with lead, pooled over methods from PBE and r²SCAN to hybrids and G₀W₀, it took 0.3 eV off the gap in the median, and up to 1.4. r²SCAN's own gap is 2.99 eV, and its least direct gap is 3.13 eV. Here k is in the reciprocal axes of the conventional cell."]}, "run_times": {"this_calculation": ["B3LYP single point with band energies (12 atoms, 75 k-points, bands at 6 k-points): 61 s on 16 vCPUs (AMD EPYC)."]}}